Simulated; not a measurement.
{"formula": "CsAgPSe3", "space_group": "P2_1/c", "property": "refractive index and optical absorption", "method": {"name": "r²SCAN+rVV10 by independent particles, moved to HSE06's gap, without excitons, local fields, phonons or spin–orbit coupling", "program": "dft", "known_error": "In our tests on 54 crystals with direct gaps over 1.2 eV, it missed the refractive index measured below the gap by 3% on average, while Abbe numbers were about a quarter too high, and absorption near the edge was often only half the measured."}, "notes": ["Local fields, which are strong in a molecule or a molecular ion, would lower the index most along its bonds, and can halve the birefringence.", "The onsets share the error of HSE06's gap. In our tests on 80 compounds of Cu or Ag, HSE06 missed the measured gap by 0.35 eV on average, and was usually too narrow.", "Coordinates of k are in the reciprocal axes of the conventional cell.", "The remaining notes are on the crystal's structure and ground state.", "r²SCAN+rVV10 puts Cu's and Ag's filled d levels too high, so such a compound's gap is typically 0.6 to 1.1 eV too narrow, and can close."], "structure": {"cell": {"a": 6.784, "b": 12.468, "c": 10.251, "beta": 125.39}, "sites": [["Cs", "4e", 0.2425, 0.1676, 0.4877], ["Ag", "4e", 0.1801, 0.561, 0.639], ["P", "4e", 0.3468, 0.5409, 0.3834], ["Se", "4e", 0.0672, 0.0829, 0.7469], ["Se", "4e", 0.2379, 0.6808, 0.457], ["Se", "4e", 0.4926, 0.5922, 0.2514]], "relaxed_in": "r²SCAN+rVV10", "starting_structure": "a calculated one from the Materials Project"}, "values": {"refractive_index_at_long_wavelengths": 2.36, "electronic_permittivity": 5.56, "refractive_index_at_589_nm": 2.52, "refractive_index_at_589_nm_by_polarisation": {"at 54° from c": 2.41, "along b": 2.55, "at 18° from a": 2.61}, "birefringence_at_long_wavelengths": 0.193, "birefringence_at_589_nm": 0.195, "abbe_number": null, "onset_of_direct_absorption_at_1_per_μm_eV": 2.79, "onset_above_band_gap_eV": 0.37, "onset_of_direct_absorption_at_10_per_μm_eV": 3.29, "direct_absorption_at_589_nm_per_μm": 0, "efficiency_of_an_ideal_solar_cell_0.5_μm_thick_by_direct_absorption_percent": 6.4}, "ground_state": {"method": "r²SCAN+rVV10", "program": "dft", "energy_above_hull_meV_per_atom": 0, "magnetic_order": "none"}, "notes_on_the_results": {"notes": ["Every transition is moved up by 0.63 eV, which makes the least direct gap 2.66 eV, as in HSE06. The band gap in HSE06 is 2.41 eV, and without phonons nothing is absorbed between the two.", "The transition across r²SCAN+rVV10's least direct gap, at a point near k = (0.22, 0, −0.67), is forbidden or nearly so: its Kane energy 2|p|²/m is under 0.01 eV. The first transition at that point whose mean Kane energy is 1 eV or more lies 1.77 eV higher.", "Some polarisation reaches 1 per μm at 2.75 eV, and at 3.06 eV all of them do, a spread of 0.31 eV. The first polarisation lies at 61° from a and the last at 16° from a, 76° apart.", "Up to 10 eV, the mean ε₂, smoothed by 0.1 eV, has a peak of 7.4 at 4.9 eV.", "The mean index rises by 0.1645 from 656 to 486 nm, for an Abbe number of 9.3, which doesn't count, since the crystal absorbs at or near those wavelengths.", "Sunlight (AM1.5G) offers 7.3 mA/cm² above the band gap of 2.41 eV, of which a film 500 nm thick on a mirror, with no reflection at its front, absorbs 3.3 by direct transitions. With only the radiative loss of a perfect absorber with that gap, a film's efficiency would be 6.4%."]}, "run_times": {"this_property": ["HSE06 single point with band energies (24 atoms, 20 k-points, bands at 7 k-points): 50 s on 32 vCPUs (AMD EPYC).", "r²SCAN+rVV10 single point with independent-particle optics (24 atoms, 24 k-points, 286 bands, k·p interpolation between the k-points): 47 s on 16 vCPUs (AMD EPYC).", "r²SCAN+rVV10 single point with independent-particle optics (24 atoms, 24 k-points, 1 k-point for the optics, 45 empty bands): 33 s on 16 vCPUs (AMD EPYC).", "Together these used 48 vCPU-minutes."]}}